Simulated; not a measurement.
{"what": "The least recoil energy that knocks AlF off a surface, as in sputtering and in the ion step of plasma atomic layer etching", "surface": "bare Al(110), then modified (added F: 2 in the cell, or 2.2 per nm²)", "kick": "It's given to the group AlF, led by its Al, along the outward normal. All its atoms get the same velocity, whereas a real collision usually hits one. Of a recoil of the Al alone, only 59% would be the motion of the group as a whole, so its threshold could be quite different.", "series": "Other records change the material, its ending, the modifier, its coverage, the kicked atoms or the angle.", "method": "Born–Oppenheimer molecular dynamics in plane-wave PAW DFT, with r²SCAN in VASP, a cutoff of 400 eV and no dipole correction. It has a shifted 2×2 mesh, Gaussian smearing of 0.2 eV, whose free energy it follows, and the PAW files Al and F.", "search": "The kicked atoms are given one common velocity, and the rest start still, at 0 K. Velocity Verlet moves them on VASP's forces, with no thermostat and a time step that keeps each move under about 0.1 Å. As bonds stretch, the electrons are solved again from spin-polarised starts, and a lower state is taken. A trial near the threshold then goes back to about where that state became the lower. The energy that it still gains is added to the outward motion of the kicked atoms and their ligands. A trial ends once the leading atom has turned back, or has come clear, with whatever it carries, by 2.5 Å more than the covalent radii's sum and at least 4 Å, or by 0.8 Å less once it's over the whole slab and pulled by under 0.2 eV/Å. One that does neither in 1.6 ps or 700 steps, or that nears the slab's next image, counts as not leaving. One that is clear counts as leaving if it has energy to spare. That is its kinetic energy along the normal, less the binding that remains and the numerical drift of the total energy, of which a hot molecule, or one with atoms that weren't kicked, is charged only its rise's share. The binding comes from the slab and the fragment calculated apart, each neutral and as it stands. Kicks are tried until one that takes it off and one that doesn't lie within 6%. That assumes that a stronger kick never does less, which can fail where the atom runs into others or can take them with it. Where that seemed likely, a weaker kick was tried too.", "limits": "This is one site and one direction, and counts only the first flight. What leaves is taken to be neutral, and the electrons stay in their lowest state that was found. Their total spin is free to change, which a real flight may be too quick for, and would then cost more. There are no vibrations, which would spread the threshold, and no spin–orbit coupling, which would lower it for a heavy open-shell atom. It isn't the ion energy at which sputtering begins, since an ion passes on only part of its energy, and that has to be turned outwards.", "check_against_measurements": "Three thresholds in r²SCAN were checked against electron-beam damage. A threshold's largest part is the energy to free an atom, which was checked by 24 elements' cohesive energies, without zero-point or spin–orbit terms. In r²SCAN those are a mean of 0.36 eV (6%) off, and the differences between elements 0.51 eV (25%), of which 94% have the right sign. The three thresholds meet the marks that were set beforehand, but those differences miss theirs, of 20%, so a comparison between elemental solids is rough. Al's own cohesive energy is 3.61 eV, 6.5% over the measured one (Kittel, 2005). Its bonds to other elements weren't checked.", "slab": "Al₆₄F₂, over 90 Å². The slab was cut from the bulk crystal, with 8 atomic layers. The lowest 3 are held at the bulk's places. The modified layer is the lowest, in r²SCAN+rVV10 in our DFT code, of those that learned potentials proposed after 5,475 trial structures. A plasma leaves a layer that is less ordered, and often thicker. Its lattice is r²SCAN+rVV10's, from our DFT code. Its free atoms were relaxed in r²SCAN in VASP, to a largest force of 0.03 eV/Å.", "threshold_in_r²SCAN": {"eV": 2.48, "between_eV": [2.354, 2.483], "found": "where the spare energy vanishes, by interpolation", "the_Al_leaves_just_above_it_as": "AlF", "ratio_to_the_frozen_removal_energy": 1.09}, "the_kicked_atoms": {"about": "In r²SCAN, before the kick. Bonds are judged by distance, up to 1.25 times the covalent radii's sum, but none is counted between a compound's cations, and only one for an H on a non-metal. Bader's charges scatter by about 0.1 e between like atoms.", "kicked_mass_Da": 46.0, "depth_of_the_Al_under_the_highest_atom_Å": 1.67, "bonds_to_the_rest_Å": {"Al–Al": [2.81, 2.81, 2.81, 2.81, 2.88, 2.88, 2.89]}, "bonds_within_the_group_Å": {"Al–F": [1.67]}, "Bader_charges_e": {"the_kicked_Al": 0.89, "the_whole_group": 0.01, "mean_of_the_atoms_that_hold_it": {"Al": 0.03}}}, "frozen_removal_energy": {"about": "The energy to take the kicked atoms far away with every atom frozen, theirs and the slab's, as single points on the r²SCAN structure. The slab and the free atoms are each neutral, and each the lowest that a few starting spins led to. The other methods start from r²SCAN's electronic states, and only rVV10 has long-range dispersion. Nothing relaxes, so it's more than a desorption energy.", "eV": {"r²SCAN": 2.26, "r²SCAN+rVV10": 2.44, "PBEsol": 2.31, "RPBE": 1.68}, "the_methods": "agree that it costs energy", "spread_eV": 0.76, "spread_%_of_r²SCAN's": 33.5, "moments_in_r²SCAN_μB": {"free AlF": 0, "the slab that is left": 0.02}}, "trials_in_r²SCAN": [{"kick_eV": 2.354, "outcome": "AlF comes clear, but would fall back", "after_fs": 209, "steps_calculated": 66, "highest_rise_of_the_group's_centre_Å": 3.05, "kinetic_energy_along_the_normal_eV": 0.07, "binding_that_remains_eV": 0.16, "spare_eV": -0.12, "drift_of_the_total_energy_%_of_the_kick": 1.4}, {"kick_eV": 2.483, "outcome": "AlF leaves", "after_fs": 179, "steps_calculated": 57, "highest_rise_of_the_group's_centre_Å": 3.12, "kinetic_energy_along_the_normal_eV": 0.2, "binding_that_remains_eV": 0.15, "spare_eV": 0.01, "drift_of_the_total_energy_%_of_the_kick": 1.7}, {"kick_eV": 2.62, "outcome": "AlF leaves", "after_fs": 162, "steps_calculated": 52, "highest_rise_of_the_group's_centre_Å": 3.18, "kinetic_energy_along_the_normal_eV": 0.34, "binding_that_remains_eV": 0.15, "spare_eV": 0.14, "drift_of_the_total_energy_%_of_the_kick": 2.0}, {"kick_eV": 3.468, "outcome": "AlF leaves", "after_fs": 113, "steps_calculated": 39, "highest_rise_of_the_group's_centre_Å": 3.22, "kinetic_energy_along_the_normal_eV": 1.22, "binding_that_remains_eV": 0.15, "spare_eV": 1.03, "drift_of_the_total_energy_%_of_the_kick": 1.2}], "the_slowest_flight_that_left": {"about": "In r²SCAN, after the kick of 2.483 eV. The rise, the kinetic energy and the pull are along the normal, for the centre of mass of the kicked atoms with any ligands that hung on them, less any that have broken away. Their moment is that within the PAW spheres, which hold only part of it.", "columns": ["fs", "rise_Å", "kinetic_energy_eV", "the_cell's_potential_energy_eV", "pull_back_eV_per_Å", "moment_μB"], "rows": [[16.58, 0.52, 2.13, 0.36, 1.15, 0.0], [35.56, 1.04, 1.49, 0.98, 1.22, 0.0], [58.45, 1.55, 0.94, 1.5, 0.92, 0.0], [84.6, 2.02, 0.6, 1.83, 0.58, 0.0], [120.56, 2.51, 0.35, 2.11, 0.36, 0.0], [166.33, 3.0, 0.22, 2.19, 0.16, 0.0]], "hardest_pull_eV_per_Å": 1.25, "at_a_rise_of_Å": 0.96, "as_AlF_comes_clear": {"angle_from_the_normal_deg": 8, "kinetic_energy_of_its_sideways_motion_eV": 0.0, "kinetic_energy_of_its_rotation_and_vibration_eV": 0.0, "kinetic_energy_of_the_slab_eV": 0.12, "largest_move_of_an_atom_of_the_slab_Å": 0.16}}, "tests_of_the_method": {"The frozen removal energy in r²SCAN on a shifted 3×4 mesh": {"eV": 2.25, "difference_eV": -0.01, "difference_%": -0.4}}, "structure": {"about": "In Å, with atoms counted from 0.", "cell": [[11.281, 0.0, 0.0], [0.0, 7.977, 0.0], [0.0, 0.0, 25.6]], "symbols": ["Al", "Al", "Al", "Al", "Al", "Al", "Al", "Al", "Al", "Al", "Al", "Al", "Al", "Al", "Al", "Al", "Al", "Al", "Al", "Al", "Al", "Al", "Al", "Al", "Al", "Al", "Al", "Al", "Al", "Al", "Al", "Al", "Al", "Al", "Al", "Al", "Al", "Al", "Al", "Al", "Al", "Al", "Al", "Al", "Al", "Al", "Al", "Al", "Al", "Al", "Al", "Al", "Al", "Al", "Al", "Al", "Al", "Al", "Al", "Al", "Al", "Al", "Al", "Al", "F", "F"], "positions": [[1.41, 1.994, 2.0], [1.41, 5.983, 2.0], [4.23, 1.994, 2.0], [4.23, 5.983, 2.0], [7.051, 1.994, 2.0], [7.051, 5.983, 2.0], [9.871, 1.994, 2.0], [9.871, 5.983, 2.0], [2.82, 3.988, 3.41], [2.82, 0.0, 3.41], [5.64, 3.988, 3.41], [5.64, 0.0, 3.41], [8.461, 3.988, 3.41], [8.461, 0.0, 3.41], [0.0, 3.988, 3.41], [0.0, 0.0, 3.41], [4.23, 5.983, 4.82], [4.23, 1.994, 4.82], [7.051, 5.983, 4.82], [7.051, 1.994, 4.82], [9.871, 5.983, 4.82], [9.871, 1.994, 4.82], [1.41, 5.983, 4.82], [1.41, 1.994, 4.82], [5.647, 0.0, 6.258], [5.642, 3.988, 6.252], [8.459, 0.0, 6.252], [8.454, 3.989, 6.258], [-0.005, 0.0, 6.231], [-0.004, 3.988, 6.242], [2.824, 0.0, 6.242], [2.825, 3.988, 6.231], [7.051, 1.994, 7.747], [7.051, 5.983, 7.747], [9.862, 1.985, 7.728], [9.862, 5.992, 7.728], [1.41, 1.994, 7.709], [1.41, 5.983, 7.709], [4.239, 2.003, 7.728], [4.239, 5.974, 7.728], [8.443, 3.989, 9.184], [8.473, 0.0, 9.147], [0.008, 3.988, 9.101], [-0.01, 0.0, 9.113], [2.83, 3.988, 9.113], [2.812, 0.0, 9.102], [5.628, 3.989, 9.147], [5.658, 0.0, 9.184], [9.872, 5.947, 10.619], [9.872, 2.03, 10.619], [1.41, 5.983, 10.551], [1.41, 1.994, 10.551], [4.23, 6.018, 10.62], [4.23, 1.958, 10.62], [7.051, 5.983, 10.682], [7.051, 1.995, 10.682], [0.008, -0.001, 11.855], [0.059, 3.988, 11.855], [2.762, 0.0, 11.856], [2.813, 3.988, 11.855], [5.636, 0.0, 12.065], [5.581, 3.989, 11.878], [8.52, 0.001, 11.877], [8.467, 3.989, 12.065], [8.467, 3.987, 13.738], [5.634, -0.001, 13.738]], "held_atoms": [0, 1, 2, 3, 4, 5, 6, 7, 8, 9, 10, 11, 12, 13, 14, 15, 16, 17, 18, 19, 20, 21, 22, 23], "kicked_atoms": [60, 65], "direction_of_the_kick": [0, 0, 1], "moves_of_over_0.2_Å_by_the_end_of_the_trial_at_2.483_eV": {"Al 60": [0.2, 0.0, 3.13], "F 65": [0.03, 0.0, 3.11]}}, "run_times": ["r²SCAN relaxation in VASP (66 atoms): 577 s on 32 vCPUs (Intel Xeon).", "single point in VASP (r²SCAN), 8 runs (64 to 66 atoms): 79 to 674 s each on 32 vCPUs (AMD EPYC, Intel Xeon).", "single points of a free atom or molecule in VASP, in several spin states (r²SCAN), 5 runs (2 atoms): 25 to 51 s each on 16 vCPUs (AMD EPYC, Intel Xeon).", "a leg of a r²SCAN trajectory in VASP, 4 runs (66 atoms): 1,951 to 3,069 s each on 32 vCPUs (AMD EPYC, Intel Xeon).", "single points in VASP (r²SCAN, r²SCAN+rVV10, PBEsol, RPBE), 2 runs (64 to 66 atoms): 160 to 230 s each on 32 vCPUs (AMD EPYC, Intel Xeon).", "single points of a free atom or molecule in VASP, in several spin states (r²SCAN, r²SCAN+rVV10, PBEsol, RPBE) (2 atoms): 70 s on 16 vCPUs (AMD EPYC).", "r²SCAN single point in VASP, with Bader's charges by critic2 (66 atoms): 135 s on 32 vCPUs (Intel Xeon)."]}